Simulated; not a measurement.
{"formula": "Tl2TiI2Br4", "space_group": "I4/mmm", "property": "Bader charges", "method": {"name": "r²SCAN+rVV10, with Bader's analysis of the density", "program": "our DFT code", "known_error": "In our tests on over 100 crystals, our DFT code's and VASP's mean charges of an element differed by 0.01 e in the median, and by about 0.3 e at most, in perchlorates, where our DFT code's match a calculation with all the electrons."}, "notes": ["A Bader charge is not an oxidation state: in a salt it's usually smaller, and in an alloy it also counts how the atoms share the space.", "Our own script averages the atoms' charges, and gives any maximum of the density on a bond between two like atoms of a non-metal or metalloid to those atoms.", "The values leave out spin–orbit coupling.", "The remaining notes are on the crystal's structure and ground state.", "The gap of a halide in r²SCAN+rVV10 is typically 25 to 35% too narrow, by our tests."], "structure": {"cell": {"a": 7.241, "c": 11.098}, "sites": [["Tl", "4d", 0, 0.5, 0.25], ["Ti", "2a", 0, 0, 0], ["I", "4e", 0, 0, 0.2509], ["Br", "8h", 0.2422, 0.2422, 0]], "relaxed_in": "r²SCAN+rVV10", "starting_structure": "a calculated one from the Alexandria database"}, "values": {"mean_charges_e": {"Tl": 0.72, "Ti": 1.88, "I": -0.5, "Br": -0.58}, "mean_basin_volumes_Å3": {"Tl": 32.1, "Ti": 9.4, "I": 41.0, "Br": 33.9}}, "ground_state": {"method": "r²SCAN+rVV10", "program": "our DFT code", "energy_above_hull_meV_per_atom": 13, "magnetic_order": "none"}, "run_times": {"this_property": ["Our DFT code, r²SCAN+rVV10 single point with Bader charges (9 atoms, 5×5×5 k-mesh): 21 s on 4 vCPUs (Intel Xeon)."]}}